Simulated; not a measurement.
{"title": "Dissociative adsorption, on bare Pd(111): SiH₂Cl₂ dissociates at its bond to Cl", "sort": "dissociative adsorption", "process": "Steps of this sort occur in chemical vapour and atomic layer deposition. These molecules and this surface are one of many combinations that were calculated for comparison, and need not be a working process.", "equation": "SiH₂Cl₂ → SiH₂Cl* + Cl*", "notation": "A star marks what is bound to the surface.", "surface": "bare Pd(111)", "molecules": ["SiH₂Cl₂, dichlorosilane (DCS)"], "series": [{"series": "on several surfaces: SiH₂Cl₂ dissociates at its bond to Cl", "what_changes": "the surface", "here": "bare Pd(111)"}], "method": {"slab": "The slab was cut from the bulk crystal, with 4 atomic layers. The lowest 2 are held at the bulk's places. The cell has r²SCAN+rVV10's own lattice constants. For this record DFT relaxed all but the 32 held atoms of the slab's 64 (Pd₆₄), in a periodic cell of 11.00 by 11.00 Å at 120° (1.05 nm²) that is 25 Å high.", "dft": "Plane-wave PAW DFT in our DFT code, with a cutoff of 510 eV (around which the plane waves fade out), a 3×3 mesh of k-points shifted from Γ by 0.5 and 0.5 of a step, Gaussian smearing of 0.2 eV and a dipole correction. Each gas is one molecule in a box, at the same cutoff. Structures were converged on r²SCAN+rVV10's own forces, to 0.03 eV/Å unless a doubt says otherwise, by our optimiser, in which a learned potential only chooses the next point. Each energy is then a single point with a search for lower electronic states, magnetic ones included. That search keeps the metal's magnetic order.", "search": "Paths were searched with the potential PET-MAD (PET-MAD-S 1.6, learned from r²SCAN without spin), with D3(BJ) added. From 6 choices of reacting atoms it relaxed 240 poses with the bonds half made, tried to climb from 30 of them to saddles, and drove the bonds from 78 other starts, and found 2 paths, repeats included. The choices were of these sorts: over one Pd atom; with the molecule's Si brought to a Pd atom bonded to nine Pd, and its Cl to a Pd atom bonded to nine Pd; with only the ligand brought to a Pd atom bonded to nine Pd. A second learned potential made 81 further searches for saddles and relaxed 200 poses of the adsorbed gas. One of the lowest paths was then tried in DFT. A path, or another reaction altogether, may exist.", "zero_point_terms": "They are harmonic, from the vibrations of 7 atoms at and around the reacting bonds, with all the others held. Each is for r²SCAN+rVV10's own states, and needn't suit a method whose value is between others."}, "known_errors": ["This sort of step missed our check against measurements. Against 10 barriers from the gas to the dissociation of H₂, CH₄ and NH₃ on elemental metals, derived from experiments, r²SCAN+rVV10 was off by 0.34 eV on average (55% of their mean size), and too low in 9. Of 24 differences over 0.3 eV between those cases, r²SCAN+rVV10 had the right sign in 24, and was off by 0.26 eV (35%) on average. Most of the references are for a rigid face, where ours relaxes. That of H₂ on Ru is on the way in from the gas, where ours is a later saddle. No precursor was checked.", "In 97 random steps of this kind, searched with one potential, a second search with twice the tries found a path more than 0.1 eV lower, or one with no barrier, in 16, where barriers averaged 0.9 eV. Three slower ones hadn't ended, and neither search can find a mechanism that wasn't among its routes.", "On our structures, mostly of non-metals, VASP's single points repeated 133 of r²SCAN+rVV10's barriers to 0.008 eV on average (1% of their mean size), and 159 reaction energies to 0.012 eV (1%). A finer k-mesh moved such values by under 0.01 eV on average (under 1%), and by 0.17 eV at most.", "Energies are electronic ones, extrapolated to no smearing, with no zero-point, thermal or entropy terms and no spin–orbit coupling. They hold for this slab and coverage, and the slab's size wasn't varied for this case."], "doubts": ["Some of these results are doubtful; see the notes after them."], "reacting_bonds": {"where_the_product's_search_began": "with the molecule's Si brought to a Pd atom bonded to nine Pd, and its Cl to a Pd atom bonded to nine Pd", "bonds_to_break": ["Si65–Cl69"], "pairs_that_the_search_drew_together": ["Si65–Pd53", "Cl69–Pd52"]}, "outcome": "No path for this step was found, so the barrier is unknown. One search ended thus: “It reacted in another way first.” The product is the lowest that a separate search with the potential found, relaxed by DFT.", "values": [{"quantity": "barrier", "definition": "No path was found.", "eV": null}, {"quantity": "reaction energy, with further reactions", "definition": "The energy of the surface after the step less that of the reactants apart. It's negative where the step releases energy. It isn't that of the equation as written, since other bonds have changed too (in the surface after the step, Pd49–Si65, Pd53–H66 and Pd54–Si65 formed, and Si65–H66 parted).", "eV": {"r²SCAN+rVV10": -2.32, "rev-vdW-DF2": -1.92, "RPBE": -0.59}, "zero_point_term_to_add_eV": {"r²SCAN+rVV10": -0.09}}], "notes": ["In rev-vdW-DF2 the atoms' moments differ much from r²SCAN+rVV10's in the surface before the step and the surface after the step.", "In RPBE the atoms' moments differ much from r²SCAN+rVV10's in the surface before the step and the surface after the step."], "states": {"about": "All of these are r²SCAN+rVV10's, unless a key names another method. An atom's number is its place in the cell, and a bonded neighbour is any atom within about 1.3 times the sum of the covalent radii, which at a saddle can be a mere contact. Energies count from the surface before the step, with any arriving gas far away. Stiff vibrations are the harmonic ones above 1300 cm⁻¹, of the atoms around the reacting bonds alone. Atoms' moments are Hirshfeld's. Where a molecule has no bound empty level, its LUMO is a state of its box. A d band's centre is taken from 10 eV below the Fermi level to 5 eV above. The dipole is the whole cell's, and is positive where its positive end is on top.", "in_order": [{"state": "the surface before the step", "is": "a minimum", "bonded_neighbours_Å": {"Pd52": "9 Pd at 2.75 to 2.76", "Pd53": "9 Pd at 2.75 to 2.76"}, "bader_charges_e": {"Pd52": -0.04, "Pd53": -0.04}, "moments_muB": {"cell": 25.02, "Pd52": 0.33, "Pd53": 0.33}, "work_function_eV": 5.27, "d_band_centres_from_the_fermi_level_eV": {"Pd52": -1.93, "Pd53": -1.94}, "cell's_moment_by_method_muB": {"r²SCAN+rVV10": 25.0, "rev-vdW-DF2": 0.0, "RPBE": 0.0}, "dipole_e_Å": 0.0}, {"state": "the arriving gas", "is": "a molecule of SiH₂Cl₂", "lengths_Å": {"Si65–Cl69": 2.04}, "stiff_vibrations_per_cm": [2266, 2280], "bonded_neighbours_Å": {"Si65": "H67 1.47, H66 1.47, Cl68 2.04, Cl69 2.04", "Cl69": "Si65 2.04"}, "bader_charges_e": {"Si65": 2.91, "Cl69": -0.78}, "homo_lumo_gap_eV": {"r²SCAN+rVV10": 7.38}}, {"state": "the surface after the step", "is": "a minimum", "energy_eV": -2.32, "lengths_Å": {"Si65–Cl69": 4.43, "Si65–Pd53": 2.31, "Cl69–Pd52": 2.48}, "stiff_vibrations_per_cm": [1583, 1683], "bonded_neighbours_Å": {"Pd52": "Cl69 2.48, 9 Pd at 2.71 to 2.88", "Pd53": "H66 1.64, Si65 2.31, 9 Pd at 2.71 to 2.90", "Si65": "H67 1.71, H66 1.79, Cl68 2.04, Pd54 2.24, Pd53 2.31, Pd49 2.34", "Cl69": "Pd63 2.42, Pd64 2.46, Pd52 2.48"}, "bader_charges_e": {"Pd52": 0.09, "Pd53": -0.16, "Si65": 2.2, "Cl69": -0.42, "sum over the atoms from the gas": 0.34}, "moments_muB": {"cell": 23.71, "Pd52": 0.32, "Pd53": 0.13, "Si65": 0.01, "Cl69": 0.09}, "work_function_eV": 5.3, "cell's_moment_by_method_muB": {"r²SCAN+rVV10": 23.7, "rev-vdW-DF2": 0.0, "RPBE": 0.0}, "dipole_e_Å": -0.02, "other_bonds_since_the_reactants": "Pd49–Si65, Pd49–H67, Pd53–H66, Pd54–Si65, Pd63–Cl69 and Pd64–Cl69 formed, and Si65–H66 parted"}]}, "structures": {"about": "Positions in Å of the reacting groups and the atoms that hold them, with the vacuum along +z. The slab is periodic in its plane, so two bonded atoms may be printed a cell apart. The minima and saddles are r²SCAN+rVV10's.", "the surface before the step": "Pd49 0.00 6.35 12.73; Pd52 1.38 3.97 12.73; Pd53 2.76 6.35 12.73; Pd54 1.38 8.73 12.73; Pd63 0.00 1.59 12.73; Pd64 -1.37 3.97 12.73", "the surface after the step": "Pd49 -0.07 6.34 12.81; Pd52 1.44 3.93 12.75; Pd53 2.84 6.31 12.82; Pd54 1.38 8.81 12.74; Pd63 0.01 1.50 12.73; Pd64 -1.44 3.97 12.76; Si65 1.41 7.26 14.37; H66 2.77 6.10 14.44; H67 -0.02 6.33 14.49; Cl68 1.53 7.84 16.32; Cl69 -0.02 3.08 14.56"}, "notes_on_the_results": {"doubts": ["r²SCAN+rVV10 makes this slab magnetic, which is probably an artefact of the functional, and an adsorbate that quenches its moments pays for that.", "By the surface after the step, Pd49–Si65, Pd53–H66 and Pd54–Si65 formed, and Si65–H66 parted too. The equation doesn't show that, and the energies include it.", "One of the potential's lowest adsorbed complexes reacted as DFT relaxed it, by this step or another, so there may be a way with no barrier, or a deeper well before the saddle."]}, "run_times": ["search for the step's paths with the learned potential PET-MAD and D3(BJ), 2 runs (69 atoms): 3,115 to 4,757 s each on 16 vCPUs (AMD EPYC).", "first guesses at the step's saddles with the learned potential PET-MAD and D3(BJ), 2 runs (69 atoms): 240 to 259 s each on 16 vCPUs (AMD EPYC, Intel Xeon).", "searches for saddles and their ends with a learned potential, and not DFT, 4 runs (69 atoms): 6 to 56 s each on one shared H100.", "relaxations with a learned potential, and not DFT, 3 runs (69 atoms): 12 to 62 s each on one shared H100.", "checks of the proposed structures with the learned potential PET-MAD and D3(BJ), 2 runs (69 atoms): 19 to 25 s each on 8 vCPUs (AMD EPYC).", "r²SCAN+rVV10 relaxation in our DFT code, with the learned potential PET-MAD choosing the steps (64 atoms): 382 s on 16 vCPUs (AMD EPYC).", "r²SCAN+rVV10 single point in our DFT code, with a search for lower electronic states (64 atoms): 393 s on 16 vCPUs (AMD EPYC).", "r²SCAN+rVV10 relaxation of a molecule in our DFT code, with the learned potential PET-MAD choosing the steps (5 atoms): 16 s on 8 vCPUs (AMD EPYC).", "r²SCAN+rVV10 single point of a molecule in our DFT code, with a search for lower electronic states (5 atoms): 19 s on 8 vCPUs (AMD EPYC).", "r²SCAN+rVV10 search for saddles and their ends in our DFT code, with the learned potential PET-MAD choosing the steps, 2 runs (69 atoms): 2,364 to 2,857 s each on 32 vCPUs (AMD EPYC).", "r²SCAN+rVV10 relaxation in our DFT code, with the learned potential PET-MAD choosing the steps, 7 runs (69 atoms): 306 to 2,331 s each on 32 vCPUs (AMD EPYC, Intel Xeon).", "r²SCAN+rVV10 single point in our DFT code, with a search for lower electronic states, 7 runs (69 atoms): 194 to 640 s each on 32 vCPUs (AMD EPYC, Intel Xeon).", "search for the lowest product with the learned potential PET-MAD and D3(BJ) (69 atoms): 368 s on 16 vCPUs (AMD EPYC).", "rev-vdW-DF2 single point of a molecule in our DFT code, with a search for lower electronic states (5 atoms): 14 s on 8 vCPUs (AMD EPYC).", "RPBE single point of a molecule in our DFT code, with a search for lower electronic states (5 atoms): 9 s on 8 vCPUs (AMD EPYC).", "rev-vdW-DF2 single point in our DFT code, with a search for lower electronic states (64 atoms): 438 s on 16 vCPUs (Intel Xeon).", "RPBE single point in our DFT code, with a search for lower electronic states (64 atoms): 645 s on 16 vCPUs (Intel Xeon).", "rev-vdW-DF2 single point in our DFT code, with a search for lower electronic states (69 atoms): 154 s on 32 vCPUs (AMD EPYC).", "RPBE single point in our DFT code, with a search for lower electronic states (69 atoms): 251 s on 32 vCPUs (Intel Xeon).", "r²SCAN+rVV10 force constants by finite differences in our DFT code (69 atoms): 1,036 s on 32 vCPUs (AMD EPYC).", "r²SCAN+rVV10 force constants by finite differences in our DFT code (5 atoms): 112 s on 8 vCPUs (AMD EPYC).", "r²SCAN+rVV10 force constants by finite differences in our DFT code (64 atoms): 1,353 s on 16 vCPUs (Intel Xeon)."]}